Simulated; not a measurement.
{"series": "Loss of NCO from MH2(NCO) as a radical, in the gas", "what_changes": "the central atom, M", "about": "These values are gathered from the members' own records, and the series may have further members that aren't given here. A pair of members is compared in the methods that have both. The methods disagree on it if two put it in opposite orders, each by more than any stated margin, and it's otherwise too close to tell if one is within that margin. Signs are counted likewise. A percentage is null where the mean size is within the margin. Agreement between methods doesn't show that they're right.", "quantities": [{"quantity": "the reaction's enthalpy at 298 K, in kJ/mol", "methods_and_checks": ["Single points, in Gaussian bases, on PBE0-D3(BJ) structures, with shared vibrational and spin–orbit terms. CCSD(T) is in a triple-zeta basis, with MP2's correction to quadruple zeta. A member may never have been made. The check that follows covers only the members that are marked as within it. On 36 measured main-group bond enthalpies (nearly all to H, halogens or alkyls, and none of them to Ga or In), ωB97M-V is off by a mean of 10 kJ/mol (3.1%), and passes the marks that were set beforehand."], "members": [{"member": "BH2(NCO)", "ωB97M-V": 579.5, "PBE0-D3(BJ)": 573.9, "r²SCAN-D4": 559.2, "ωB97M(2)": 578.5, "CCSD(T)": 567.4}, {"member": "AlH2(NCO)", "ωB97M-V": 524.5, "PBE0-D3(BJ)": 505.7, "r²SCAN-D4": 501.9, "ωB97M(2)": 524.3, "CCSD(T)": 518.1}, {"member": "GaH2(NCO)", "ωB97M-V": 439.8, "PBE0-D3(BJ)": 437.2, "r²SCAN-D4": 430.4, "ωB97M(2)": 450.1, "CCSD(T)": 447.6}, {"member": "InH2(NCO)", "ωB97M-V": 395.2, "PBE0-D3(BJ)": 388.9, "r²SCAN-D4": 381.0, "ωB97M(2)": 401.9, "CCSD(T)": 396.7}, {"member": "PH2(NCO)", "ωB97M-V": 352.1, "PBE0-D3(BJ)": 347.9, "r²SCAN-D4": 332.8, "ωB97M(2)": 354.4, "CCSD(T)": 342.5}, {"member": "AsH2(NCO)", "ωB97M-V": 305.7, "PBE0-D3(BJ)": 309.4, "r²SCAN-D4": 297.1, "ωB97M(2)": 315.7, "CCSD(T)": 304.5}, {"member": "SbH2(NCO)", "ωB97M-V": 307.2, "PBE0-D3(BJ)": 309.0, "r²SCAN-D4": 298.8, "ωB97M(2)": 316.4, "CCSD(T)": 307.4}, {"member": "BiH2(NCO)", "ωB97M-V": 275.3, "PBE0-D3(BJ)": 278.8, "r²SCAN-D4": 269.9, "ωB97M(2)": 284.3, "CCSD(T)": 277.2}], "agreement": {"margin": 4.0, "all methods": {"on_each_member's_sign": {"agree": 8, "disagree": 0}, "on_each_pair's_order": {"agree": 27, "disagree": 0, "too_close_to_tell": 1}}, "PBE0-D3(BJ) against ωB97M-V": {"on_each_member's_sign": {"agree": 8, "disagree": 0}, "on_each_pair's_order": {"agree": 27, "disagree": 0, "too_close_to_tell": 1}, "mean_difference": -3.56, "mean_absolute_difference_as_percent_of_the_mean_size": 1.5, "mean_absolute_difference_in_changes_between_members_as_percent_of_their_mean_size": 6.3}, "r²SCAN-D4 against ωB97M-V": {"on_each_member's_sign": {"agree": 8, "disagree": 0}, "on_each_pair's_order": {"agree": 27, "disagree": 0, "too_close_to_tell": 1}, "mean_difference": -13.5, "mean_absolute_difference_as_percent_of_the_mean_size": 3.4, "mean_absolute_difference_in_changes_between_members_as_percent_of_their_mean_size": 5.9}, "ωB97M(2) against ωB97M-V": {"on_each_member's_sign": {"agree": 8, "disagree": 0}, "on_each_pair's_order": {"agree": 27, "disagree": 0, "too_close_to_tell": 1}, "mean_difference": 5.79, "mean_absolute_difference_as_percent_of_the_mean_size": 1.5, "mean_absolute_difference_in_changes_between_members_as_percent_of_their_mean_size": 4.2}, "CCSD(T) against ωB97M-V": {"on_each_member's_sign": {"agree": 8, "disagree": 0}, "on_each_pair's_order": {"agree": 27, "disagree": 0, "too_close_to_tell": 1}, "mean_difference": -2.24, "mean_absolute_difference_as_percent_of_the_mean_size": 1.3, "mean_absolute_difference_in_changes_between_members_as_percent_of_their_mean_size": 6.1}}}, {"quantity": "the length of the bond that breaks, in Å", "methods_and_checks": ["Relaxed in PBE0-D3(BJ), in the DFT code. On 33 measured gas-phase bond lengths, PBE0-D3(BJ) is off by a mean of 0.009 Å (0.5%), and passes the marks that were set beforehand."], "members": [{"member": "BH2(NCO)", "PBE0-D3(BJ)": 1.404}, {"member": "AlH2(NCO)", "PBE0-D3(BJ)": 1.769}, {"member": "GaH2(NCO)", "PBE0-D3(BJ)": 1.834}, {"member": "InH2(NCO)", "PBE0-D3(BJ)": 2.048}, {"member": "PH2(NCO)", "PBE0-D3(BJ)": 1.703}, {"member": "AsH2(NCO)", "PBE0-D3(BJ)": 1.851}, {"member": "SbH2(NCO)", "PBE0-D3(BJ)": 2.031}, {"member": "BiH2(NCO)", "PBE0-D3(BJ)": 2.141}]}]}